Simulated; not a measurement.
{"material": "amorphous Al₀.₉La₀.₁O₁.₅ on monolayer MoTe₂", "family": "amorphous insulators on monolayer channels", "design": {"channel": "MoTe2", "host": "Al", "guest": "La", "share": 0.1, "nitrogen": 0}, "what": "one periodic stack of amorphous Al₀.₉La₀.₁O₁.₅ and monolayer MoTe₂, with two interfaces", "formula": "Al59La7Mo12H8O103Te24", "method": "A stack is periodic, with one perfect trigonal prismatic sheet of 12 formula units between the two faces of a film of the insulator. The film was melted and quenched alone by the learned potential PET-MAD, with every mass set to 25 u, and four hydrogens on each face, which extra anions balance (two H₂O in an oxide). Restraints kept it within 21 Å, the anions apart, and each hydrogen on an anion near its face. That potential, with D3's dispersion, laid the sheet on the film and set the stack's height. Then r²SCAN+rVV10 relaxed its atoms for up to about eight steps at Γ, and r²SCAN at one other k-point lined up the sheet and the film's middle by the potentials at their atoms. The insulator's edges are medians over 6 cells of the glass alone, which PET-MAD quenched and r²SCAN relaxed. They are from PBE0 with 1/ε∞ of exact exchange, in one snapshot of PET-MAD's zero-point and 300 K vibrations. The sheet is cut from the 2H crystal, as r²SCAN+rVV10 relaxes that. Its edges are the free sheet's in HSE06, each moved as spin–orbit coupling moves r²SCAN's. The code is our DFT code, but for the crystal, the spin–orbit shifts and the glass's ε∞, which are VASP's.", "check_against_measurements": {"summary": "This method failed its check, against 20 barriers for holes by photoemission on MoS₂ and WS₂ of one or more layers. A change of insulator was 1.31 eV off (root mean square), where 0.5 was allowed and predicting no change gives 1.28. The values were 1.0 eV off, and the worst, one each of TiO₂ and ZnO, 2.5 eV. Three changes of channel on silica were 0.95 eV off, against 0.57. Six conduction edges by internal photoemission were from 0.4 eV too low to 1.4 eV too high. These figures are from before hydrogen was tethered to the anions in the melt. The channel's gap, which the barrier for electrons subtracts, is unchecked, as are the density, the permittivity and the bonds.", "properties": {}}, "caveats": ["The barriers rest on the dipoles of the film's faces, which the potential and the assumed amount of hydrogen set, and the standard errors leave that out. The potential feels no long-range field, and nothing keeps a film unpolarised. So a stack's barriers are for the film's middle, between faces whose own can differ by 2 eV. An insulator that is grown on a sheet may meet it quite differently, and its screening of the sheet's gap isn't included.", "A stack has a gap if r²SCAN gives it over 0.3 eV at its one k-point. The others are averaged in, and the mean is unsound if they are the majority.", "By our own rule, a cell is partly crystallised if its cations' strongest Bragg peak is over half a perfect crystal's. Glassy ones have 0.15 to 0.4 of it, and some lie between.", "The hybrid's gaps of these glasses can miss those of real films by about 2 eV either way. Silica's is 9.9 eV against a measured 8.9 (Afanas'ev and Stesmans, 2000).", "The quick quench leaves defects in some films, such as molecules of water, or silicon with under four anions."], "this_stack": {"electron_barrier_ev": 2.195, "hole_barrier_ev": 3.49, "r2scan_gap_at_one_k_point_ev": 1.483}, "mean_of_all_stacks": {"electron_barrier_ev": 1.752, "hole_barrier_ev": 3.939, "percent_with_a_gap": 100.0}, "partly_crystallised": false, "strongest_bragg_peak_of_the_cations": 0.153, "closest_pair_across_without_hydrogen": {"atoms": "Te–Al", "angstrom": 2.86}, "hydrogens_on_no_anion": 0, "oxygens_with_two_or_more_hydrogens": 0, "quench_ps": 15.0, "structure_from_learned_potential": {"lattice_angstrom": [[12.271, 0.0, 0.0], [-6.135, 10.627, 0.0], [0.0, 0.0, 27.026]], "sites_fractional": [["Mo", 0.1835, 0.6889, 0.0575], ["Te", 0.8459, 0.3523, 0.9897], ["Te", 0.8488, 0.3558, 0.1237], ["Mo", 0.3481, 0.0204, 0.0588], ["Te", 0.0201, 0.6927, 0.9921], ["Te", 0.0143, 0.6856, 0.1241], ["Mo", 0.18, 0.1875, 0.0587], ["Te", 0.8472, 0.8559, 0.9931], ["Te", 0.8469, 0.8538, 0.1251], ["Mo", 0.3475, 0.5211, 0.0571], ["Te", 0.0127, 0.1853, 0.9915], ["Te", 0.0143, 0.1901, 0.1247], ["Mo", 0.5147, 0.8547, 0.0587], ["Te", 0.1811, 0.5208, 0.9906], ["Te", 0.1797, 0.5201, 0.1227], ["Mo", 0.5123, 0.3516, 0.0583], ["Te", 0.181, 0.0212, 0.9926], ["Te", 0.1813, 0.0212, 0.1252], ["Mo", 0.68, 0.6877, 0.0585], ["Te", 0.3466, 0.3526, 0.9916], ["Te", 0.347, 0.3555, 0.1244], ["Mo", 0.8472, 0.0218, 0.0592], ["Te", 0.5152, 0.689, 0.9915], ["Te", 0.512, 0.6859, 0.1246], ["Mo", 0.6814, 0.1881, 0.0579], ["Te", 0.3509, 0.8561, 0.9917], ["Te", 0.3472, 0.8528, 0.1251], ["Mo", 0.8493, 0.5207, 0.0564], ["Te", 0.5136, 0.1861, 0.9915], ["Te", 0.5152, 0.1876, 0.1251], ["Mo", 0.0144, 0.855, 0.0591], ["Te", 0.6765, 0.5182, 0.9927], ["Te", 0.6839, 0.5198, 0.1227], ["Mo", 0.0127, 0.3537, 0.0566], ["Te", 0.6814, 0.0204, 0.992], ["Te", 0.6805, 0.0221, 0.1253], ["O", 0.531, 0.2995, 0.3037], ["Al", 0.8402, 0.192, 0.579], ["Al", 0.0254, 0.1445, 0.5102], ["Al", 0.6105, 0.6595, 0.7752], ["O", 0.783, 0.4187, 0.2406], ["Al", 0.2469, 0.0746, 0.2941], ["O", 0.0244, 0.9106, 0.8561], ["O", 0.0782, 0.586, 0.7709], ["O", 0.4568, 0.565, 0.7469], ["O", 0.3239, 0.4768, 0.5698], ["O", 0.6852, 0.4499, 0.8699], ["O", 0.001, 0.79, 0.7594], ["O", 0.4699, 0.9013, 0.5142], ["O", 0.6347, 0.3457, 0.5765], ["Al", 0.2661, 0.972, 0.3999], ["Al", 0.4161, 0.5651, 0.6842], ["Al", 0.0205, 0.7094, 0.3971], ["O", 0.798, 0.3039, 0.6141], ["O", 0.2194, 0.9083, 0.5274], ["O", 0.4419, 0.3523, 0.5302], ["O", 0.2342, 0.5332, 0.2331], ["Al", 0.0657, 0.0432, 0.4201], ["La", 0.6174, 0.5455, 0.5586], ["O", 0.7601, 0.7118, 0.4939], ["O", 0.5246, 0.122, 0.6223], ["O", 0.0302, 0.7677, 0.4555], ["O", 0.002, 0.9999, 0.4844], ["O", 0.953, 0.715, 0.3309], ["Al", 0.2981, 0.7505, 0.6739], ["Al", 0.3748, 0.9727, 0.5018], ["O", 0.457, 0.5057, 0.2888], ["O", 0.3491, 0.1577, 0.5997], ["Al", 0.0861, 0.552, 0.6027], ["O", 0.0454, 0.7815, 0.6279], ["Al", 0.0657, 0.931, 0.644], ["O", 0.2359, 0.0243, 0.7895], ["O", 0.2873, 0.2436, 0.7307], ["O", 0.3782, 0.0511, 0.2713], ["O", 0.8422, 0.1281, 0.792], ["O", 0.8048, 0.7145, 0.8092], ["O", 0.5755, 0.1064, 0.3583], ["O", 0.7554, 0.9876, 0.7064], ["Al", 0.1323, 0.3199, 0.4286], ["Al", 0.9634, 0.5262, 0.8169], ["O", 0.2768, 0.1758, 0.8701], ["Al", 0.6972, 0.8487, 0.3496], ["Al", 0.205, 0.3973, 0.6145], ["O", 0.6538, 0.8162, 0.7833], ["Al", 0.7686, 0.9625, 0.7691], ["Al", 0.8591, 0.3754, 0.2828], ["Al", 0.4748, 0.2344, 0.5538], ["O", 0.9323, 0.3697, 0.8324], ["O", 0.1808, 0.0069, 0.4411], ["O", 0.6961, 0.5513, 0.3076], ["Al", 0.6368, 0.9954, 0.5192], ["O", 0.4097, 0.5208, 0.3851], ["O", 0.8337, 0.4393, 0.341], ["O", 0.3685, 0.9503, 0.4361], ["O", 0.2093, 0.0126, 0.6774], ["O", 0.6829, 0.1978, 0.6944], ["O", 0.7995, 0.517, 0.514], ["O", 0.3312, 0.6716, 0.432], ["O", 0.5351, 0.3336, 0.7762], ["Al", 0.1146, 0.7915, 0.3055], ["Al", 0.8427, 0.2285, 0.4634], ["O", 0.8404, 0.2942, 0.5242], ["La", 0.4356, 0.7094, 0.5617], ["Al", 0.6715, 0.3847, 0.8126], ["O", 0.1759, 0.2418, 0.6303], ["O", 0.4045, 0.6949, 0.6552], ["O", 0.1082, 0.4253, 0.3946], ["O", 0.1514, 0.7054, 0.2687], ["La", 0.8364, 0.8798, 0.5645], ["Al", 0.7857, 0.2172, 0.822], ["O", 0.4677, 0.1289, 0.5123], ["O", 0.7862, 0.8057, 0.3088], ["O", 0.8237, 0.5075, 0.7894], ["O", 0.6468, 0.653, 0.2225], ["O", 0.8748, 0.1632, 0.6426], ["O", 0.1828, 0.2225, 0.533], ["Al", 0.6335, 0.6521, 0.2866], ["O", 0.696, 0.0877, 0.4654], ["Al", 0.0047, 0.1612, 0.7805], ["O", 0.5026, 0.6248, 0.4887], ["Al", 0.2073, 0.593, 0.3904], ["Al", 0.944, 0.8602, 0.3242], ["O", 0.9345, 0.5356, 0.5951], ["O", 0.6843, 0.05, 0.5788], ["O", 0.7564, 0.6011, 0.6285], ["Al", 0.7391, 0.151, 0.3504], ["Al", 0.0242, 0.5385, 0.7113], ["Al", 0.9417, 0.8613, 0.7998], ["Al", 0.3682, 0.0525, 0.6465], ["O", 0.0894, 0.9985, 0.5843], ["O", 0.9118, 0.1066, 0.5539], ["Al", 0.8717, 0.6604, 0.4815], ["O", 0.0317, 0.6522, 0.857], ["O", 0.9651, 0.9378, 0.3777], ["La", 0.5317, 0.9182, 0.4152], ["O", 0.7129, 0.9964, 0.3573], ["O", 0.0319, 0.1722, 0.715], ["Al", 0.0888, 0.9063, 0.4932], ["O", 0.06, 0.5906, 0.3892], ["Al", 0.6444, 0.2744, 0.6344], ["Al", 0.654, 0.7518, 0.4694], ["Al", 0.422, 0.3512, 0.2773], ["Al", 0.3138, 0.3741, 0.5214], ["Al", 0.843, 0.2703, 0.6742], ["Al", 0.1956, 0.0169, 0.8525], ["Al", 0.7183, 0.6034, 0.8567], ["La", 0.5855, 0.9851, 0.6572], ["O", 0.9954, 0.2375, 0.4685], ["O", 0.7271, 0.1542, 0.8792], ["O", 0.2776, 0.2184, 0.2735], ["O", 0.0994, 0.9292, 0.2905], ["O", 0.2032, 0.8894, 0.8798], ["O", 0.5583, 0.7304, 0.3171], ["La", 0.201, 0.8021, 0.7898], ["O", 0.6236, 0.7346, 0.5837], ["Al", 0.2863, 0.1003, 0.7327], ["O", 0.5714, 0.5717, 0.8321], ["O", 0.1406, 0.617, 0.6644], ["O", 0.4322, 0.1195, 0.7117], ["Al", 0.9045, 0.0592, 0.6777], ["O", 0.0204, 0.4464, 0.3019], ["O", 0.1381, 0.2818, 0.8058], ["O", 0.6462, 0.7908, 0.4093], ["Al", 0.1113, 0.7804, 0.5662], ["O", 0.3267, 0.0866, 0.3525], ["Al", 0.6585, 0.4192, 0.2672], ["O", 0.9129, 0.5909, 0.699], ["O", 0.9549, 0.3794, 0.71], ["O", 0.93, 0.9402, 0.6559], ["O", 0.353, 0.8961, 0.641], ["O", 0.1803, 0.6839, 0.5669], ["Al", 0.9083, 0.6311, 0.6371], ["La", 0.368, 0.3752, 0.8027], ["O", 0.627, 0.3673, 0.6816], ["O", 0.8491, 0.2706, 0.3983], ["O", 0.7929, 0.2186, 0.2942], ["O", 0.6772, 0.8803, 0.5053], ["O", 0.1705, 0.8303, 0.3673], ["O", 0.0767, 0.4082, 0.597], ["Al", 0.3877, 0.5646, 0.4417], ["Al", 0.1884, 0.2743, 0.6952], ["Al", 0.2062, 0.1525, 0.5875], ["O", 0.8463, 0.6131, 0.412], ["O", 0.1383, 0.1967, 0.4039], ["O", 0.9749, 0.778, 0.537], ["O", 0.278, 0.6138, 0.3305], ["Al", 0.8064, 0.4088, 0.5551], ["O", 0.2664, 0.4187, 0.4675], ["O", 0.8542, 0.6892, 0.9011], ["O", 0.7012, 0.614, 0.73], ["Al", 0.6405, 0.5206, 0.6762], ["O", 0.3251, 0.8021, 0.7343], ["Al", 0.0335, 0.7796, 0.8857], ["Al", 0.8529, 0.6423, 0.752], ["O", 0.9269, 0.988, 0.7803], ["O", 0.2548, 0.4373, 0.6785], ["Al", 0.1663, 0.5744, 0.2801], ["Al", 0.8098, 0.5655, 0.3508], ["Al", 0.412, 0.5891, 0.3301], ["O", 0.5357, 0.403, 0.2254], ["Al", 0.5837, 0.2483, 0.7325], ["Al", 0.9664, 0.4237, 0.3689], ["O", 0.51, 0.5188, 0.6507], ["O", 0.6813, 0.2523, 0.7906], ["Al", 0.4805, 0.146, 0.3255], ["H", 0.2189, 0.4486, 0.2318], ["H", 0.558, 0.4866, 0.2124], ["H", 0.4062, 0.0628, 0.2375], ["H", 0.7231, 0.7152, 0.207], ["H", 0.8405, 0.6187, 0.9215], ["H", 0.65, 0.1472, 0.8907], ["H", 0.2696, 0.1994, 0.9034], ["H", 0.0073, 0.3613, 0.8299]]}, "structure_after_r2scan": {"lattice_angstrom": [[12.271, 0.0, 0.0], [-6.135, 10.627, 0.0], [0.0, 0.0, 27.026]], "sites_fractional": [["Mo", 0.1992, 0.7311, 0.0555], ["Te", 0.8599, 0.389, 0.9864], ["Te", 0.8626, 0.392, 0.1229], ["Mo", 0.3658, 0.0554, 0.0564], ["Te", 0.0332, 0.7297, 0.991], ["Te", 0.0277, 0.7225, 0.1224], ["Mo", 0.193, 0.2297, 0.0568], ["Te", 0.8588, 0.8911, 0.9896], ["Te", 0.8601, 0.8903, 0.1251], ["Mo", 0.365, 0.5568, 0.056], ["Te", 0.0258, 0.2222, 0.9887], ["Te", 0.027, 0.2273, 0.1239], ["Mo", 0.5224, 0.8862, 0.0572], ["Te", 0.1958, 0.5581, 0.9902], ["Te", 0.1936, 0.5581, 0.12], ["Mo", 0.5172, 0.3803, 0.0569], ["Te", 0.194, 0.0585, 0.9929], ["Te", 0.1947, 0.0582, 0.1216], ["Mo", 0.6936, 0.729, 0.0573], ["Te", 0.3586, 0.389, 0.9887], ["Te", 0.3585, 0.3909, 0.1244], ["Mo", 0.8651, 0.0571, 0.0574], ["Te", 0.5284, 0.7252, 0.9893], ["Te", 0.5252, 0.7227, 0.1243], ["Mo", 0.6953, 0.23, 0.0557], ["Te", 0.3653, 0.8926, 0.988], ["Te", 0.3606, 0.8901, 0.1247], ["Mo", 0.8654, 0.5551, 0.0543], ["Te", 0.5262, 0.2219, 0.9885], ["Te", 0.5276, 0.2214, 0.124], ["Mo", 0.0217, 0.8882, 0.057], ["Te", 0.686, 0.5532, 0.9935], ["Te", 0.6951, 0.5536, 0.1192], ["Mo", 0.0224, 0.3873, 0.0547], ["Te", 0.6941, 0.0557, 0.9924], ["Te", 0.6941, 0.059, 0.1217], ["O", 0.5271, 0.2879, 0.3016], ["Al", 0.8336, 0.18, 0.5796], ["Al", 0.021, 0.1348, 0.5111], ["Al", 0.6116, 0.6582, 0.7764], ["O", 0.7813, 0.4086, 0.2412], ["Al", 0.2432, 0.0631, 0.293], ["O", 0.0264, 0.9077, 0.857], ["O", 0.078, 0.5831, 0.7716], ["O", 0.4576, 0.565, 0.7474], ["O", 0.3232, 0.4685, 0.57], ["O", 0.6844, 0.4472, 0.8706], ["O", 0.9992, 0.7851, 0.7609], ["O", 0.4649, 0.892, 0.515], ["O", 0.6316, 0.338, 0.5771], ["Al", 0.2629, 0.9634, 0.3995], ["Al", 0.4151, 0.5613, 0.6847], ["Al", 0.017, 0.7003, 0.397], ["O", 0.7936, 0.2945, 0.6142], ["O", 0.2163, 0.9021, 0.5273], ["O", 0.4386, 0.3424, 0.5298], ["O", 0.2162, 0.5052, 0.2324], ["Al", 0.062, 0.0343, 0.4199], ["La", 0.6152, 0.535, 0.5578], ["O", 0.7569, 0.7023, 0.4941], ["O", 0.5219, 0.1165, 0.6229], ["O", 0.0271, 0.7584, 0.4554], ["O", 0.9992, 0.9916, 0.4845], ["O", 0.9494, 0.7043, 0.3308], ["Al", 0.295, 0.7453, 0.6737], ["Al", 0.3714, 0.9645, 0.502], ["O", 0.4527, 0.4938, 0.2882], ["O", 0.3461, 0.1513, 0.5998], ["Al", 0.0842, 0.5466, 0.6036], ["O", 0.0414, 0.7752, 0.6285], ["Al", 0.0621, 0.9245, 0.6456], ["O", 0.2353, 0.0156, 0.7892], ["O", 0.285, 0.238, 0.7321], ["O", 0.3737, 0.0363, 0.2721], ["O", 0.842, 0.1253, 0.7929], ["O", 0.8011, 0.7125, 0.8099], ["O", 0.5702, 0.0962, 0.359], ["O", 0.7546, 0.9855, 0.7078], ["Al", 0.1282, 0.3107, 0.4294], ["Al", 0.9644, 0.5252, 0.8182], ["O", 0.2799, 0.1746, 0.8673], ["Al", 0.6924, 0.8374, 0.3497], ["Al", 0.2049, 0.3918, 0.6153], ["O", 0.6505, 0.8141, 0.7846], ["Al", 0.7681, 0.9596, 0.7706], ["Al", 0.8548, 0.3642, 0.284], ["Al", 0.4724, 0.2257, 0.5541], ["O", 0.9326, 0.3678, 0.8322], ["O", 0.1773, 0.998, 0.4406], ["O", 0.6927, 0.5412, 0.3072], ["Al", 0.632, 0.9855, 0.5203], ["O", 0.4064, 0.5082, 0.3852], ["O", 0.8292, 0.4289, 0.3421], ["O", 0.3637, 0.9401, 0.4364], ["O", 0.2076, 0.0086, 0.6779], ["O", 0.6813, 0.1937, 0.6949], ["O", 0.7981, 0.5089, 0.5148], ["O", 0.3294, 0.6614, 0.4307], ["O", 0.5348, 0.3319, 0.7766], ["Al", 0.111, 0.7798, 0.305], ["Al", 0.8391, 0.2188, 0.4643], ["O", 0.8361, 0.2843, 0.5249], ["La", 0.4355, 0.7015, 0.5612], ["Al", 0.6708, 0.3824, 0.8132], ["O", 0.1749, 0.2362, 0.6316], ["O", 0.4018, 0.6899, 0.6545], ["O", 0.1041, 0.4158, 0.3955], ["O", 0.1483, 0.692, 0.2694], ["La", 0.8328, 0.8684, 0.5653], ["Al", 0.7861, 0.2162, 0.8216], ["O", 0.4662, 0.1204, 0.5128], ["O", 0.7824, 0.7956, 0.3092], ["O", 0.8244, 0.5064, 0.7909], ["O", 0.6415, 0.6482, 0.2225], ["O", 0.8749, 0.1582, 0.6427], ["O", 0.1783, 0.2141, 0.534], ["Al", 0.6288, 0.6412, 0.2866], ["O", 0.6932, 0.0777, 0.4667], ["Al", 0.0039, 0.1578, 0.7813], ["O", 0.4991, 0.6131, 0.4886], ["Al", 0.2033, 0.5828, 0.3899], ["Al", 0.9408, 0.8499, 0.3238], ["O", 0.9309, 0.5269, 0.5966], ["O", 0.678, 0.0369, 0.5806], ["O", 0.7546, 0.5969, 0.6285], ["Al", 0.7336, 0.1401, 0.3514], ["Al", 0.0219, 0.5338, 0.7123], ["Al", 0.9417, 0.8575, 0.8014], ["Al", 0.3652, 0.0477, 0.6467], ["O", 0.0858, 0.9911, 0.5859], ["O", 0.9045, 0.0943, 0.554], ["Al", 0.8691, 0.6515, 0.4815], ["O", 0.035, 0.6501, 0.8586], ["O", 0.9639, 0.9268, 0.3776], ["La", 0.5274, 0.9068, 0.4161], ["O", 0.7067, 0.9849, 0.3577], ["O", 0.03, 0.1672, 0.7157], ["Al", 0.0856, 0.8977, 0.4926], ["O", 0.0563, 0.5813, 0.3895], ["Al", 0.6422, 0.2683, 0.6354], ["Al", 0.6501, 0.7415, 0.4697], ["Al", 0.4187, 0.3404, 0.2745], ["Al", 0.3104, 0.3646, 0.5216], ["Al", 0.8415, 0.2641, 0.6745], ["Al", 0.1975, 0.0134, 0.8523], ["Al", 0.7174, 0.6011, 0.8581], ["La", 0.5786, 0.9789, 0.6607], ["O", 0.9921, 0.229, 0.4696], ["O", 0.7222, 0.1506, 0.8779], ["O", 0.2751, 0.2063, 0.2711], ["O", 0.0954, 0.9176, 0.2897], ["O", 0.207, 0.8884, 0.8802], ["O", 0.5534, 0.7177, 0.318], ["La", 0.2068, 0.7976, 0.792], ["O", 0.6221, 0.7243, 0.5836], ["Al", 0.2851, 0.0953, 0.7333], ["O", 0.5698, 0.5687, 0.8332], ["O", 0.1382, 0.6125, 0.6654], ["O", 0.4314, 0.1167, 0.712], ["Al", 0.9027, 0.0541, 0.6784], ["O", 0.0151, 0.4334, 0.3035], ["O", 0.1377, 0.2813, 0.8055], ["O", 0.6422, 0.78, 0.4095], ["Al", 0.1092, 0.7763, 0.567], ["O", 0.3224, 0.0782, 0.352], ["Al", 0.6559, 0.4096, 0.2663], ["O", 0.91, 0.5856, 0.6999], ["O", 0.953, 0.375, 0.7098], ["O", 0.926, 0.9335, 0.6572], ["O", 0.349, 0.8912, 0.6413], ["O", 0.1768, 0.6789, 0.568], ["Al", 0.9053, 0.6241, 0.6378], ["La", 0.3678, 0.3754, 0.8036], ["O", 0.6266, 0.3641, 0.6819], ["O", 0.8446, 0.2602, 0.3993], ["O", 0.7881, 0.2075, 0.2954], ["O", 0.6674, 0.8673, 0.5056], ["O", 0.1672, 0.8212, 0.3669], ["O", 0.0783, 0.4049, 0.5976], ["Al", 0.3844, 0.5535, 0.4413], ["Al", 0.1868, 0.2698, 0.6965], ["Al", 0.2023, 0.1451, 0.5886], ["O", 0.8419, 0.6042, 0.4121], ["O", 0.1327, 0.1876, 0.4041], ["O", 0.9725, 0.7714, 0.5371], ["O", 0.2731, 0.5991, 0.3298], ["Al", 0.8042, 0.4002, 0.5561], ["O", 0.2629, 0.4092, 0.4679], ["O", 0.8562, 0.6858, 0.9009], ["O", 0.7004, 0.6108, 0.7306], ["Al", 0.6394, 0.5173, 0.6767], ["O", 0.3286, 0.8002, 0.7337], ["Al", 0.0374, 0.7783, 0.8873], ["Al", 0.8518, 0.6393, 0.7529], ["O", 0.9261, 0.9843, 0.7817], ["O", 0.2541, 0.4327, 0.6794], ["Al", 0.16, 0.5586, 0.2797], ["Al", 0.805, 0.5553, 0.3511], ["Al", 0.4073, 0.5752, 0.3301], ["O", 0.5364, 0.398, 0.224], ["Al", 0.5829, 0.2464, 0.7331], ["Al", 0.9619, 0.4134, 0.37], ["O", 0.5075, 0.513, 0.6517], ["O", 0.6815, 0.2511, 0.7901], ["Al", 0.4764, 0.1359, 0.3252], ["H", 0.1937, 0.4182, 0.233], ["H", 0.559, 0.4817, 0.211], ["H", 0.3993, 0.0352, 0.2385], ["H", 0.715, 0.716, 0.2074], ["H", 0.8446, 0.6129, 0.9194], ["H", 0.6505, 0.1532, 0.8904], ["H", 0.277, 0.1975, 0.9012], ["H", 0.0078, 0.3597, 0.8292]]}, "definitions": "The barrier for holes is the channel's valence edge less the insulator's, and that for electrons is the insulator's conduction edge less the channel's. By our own rule, the glass's valence edge passes over one filled level for every 20 anions, which in oxides usually puts it 0.2 to 0.7 eV under the highest, and with nitrogen can put it further. Its conduction edge passes over up to as many empty levels that are spread over fewer than ten atoms.", "run_times": ["r²SCAN and HSE06 on the channel in our DFT code, 2 runs (3 to 12 atoms): 17 to 235 s each on 16 vCPUs (AMD EPYC, Intel Xeon).", "melt, quench and vibrations of the glass with PET-MAD, 6 runs (120 atoms): 2,777 to 2,895 s each on 4 vCPUs (AMD EPYC).", "r²SCAN relaxation of the glass in our DFT code, 6 runs (120 atoms): 106 to 367 s each on 16 vCPUs (AMD EPYC, Intel Xeon).", "levels of the glass in our DFT code, once with HSE06 and twice with dielectric-dependent PBE0, 6 runs (120 atoms): 172 to 497 s each on 16 vCPUs (AMD EPYC, Intel Xeon).", "melt and quench of the film with PET-MAD, 16 runs (177 atoms): 2,687 to 3,466 s each on 4 vCPUs (AMD EPYC).", "relaxation of the sheet on the film with PET-MAD and D3, 16 runs (213 atoms): 375 to 1,069 s each on 4 vCPUs (AMD EPYC, Intel Xeon).", "r²SCAN+rVV10 relaxation of the stack in our DFT code, 16 runs (213 atoms): 80 to 313 s each on 16 vCPUs (AMD EPYC, Intel Xeon)."]}